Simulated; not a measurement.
{"formula": "CsRbTcI6", "space_group": "P312", "property": "relaxed structure and formation energy", "method": {"name": "r²SCAN+rVV10", "program": "our DFT code"}, "notes": ["The values with spin–orbit coupling rest on a further run, with no atom moved and the spins started along c. All the others leave it out. In our tests on six compounds, our DFT code and VASP differed by 0.01 eV per atom on average in the coupling's effect on the formation energy.", "The hull is built from a list of measured and predicted phases of these elements, in the same method. Most of those were relaxed by a learned potential and then loosely by DFT, which in a few left the potential's cell as it was.", "In our tests the cohesive energies of 22 transition metals missed by 0.4 eV per atom on average, and a compound carries its elements' errors in proportion.", "The density takes Tc's mass number as 98.", "The formation energy is relative to bcc Cs, bcc Rb, hcp Tc and solid I₂.", "Our list of phases has no other structure of this formula, so none was compared.", "Technetium has no stable isotope, so this crystal is radioactive.", "Its gap is called direct or indirect in the zone of the magnetic cell, which is twice as large as the crystal's primitive cell and folds its bands.", "Without a U, the gap in r²SCAN+rVV10 of a compound with moments on an open d shell can be several times too narrow.", "With spin–orbit coupling a gap in r²SCAN+rVV10 is usually too narrow, so it needn't be nearer the real one than the gap without.", "r²SCAN+rVV10 can choose the wrong magnetic order, or give one to a crystal that really has none."], "caution": "Some of these results are doubtful; see the notes after them.", "structure": {"cell": {"a": 8.601, "c": 7.074}, "sites": [["Cs", "1a", 0, 0, 0], ["Rb", "1d", "1/3", "2/3", 0.5], ["Tc", "1f", "2/3", "1/3", 0.5], ["I", "6l", 0.4099, 0.0727, 0.7271]], "relaxed_in": "r²SCAN+rVV10", "before_relaxation": {"source": "a calculated one from the Alexandria database", "space_group": "P312", "cell": {"a": 8.743, "c": 7.498}, "sites": [["Cs", "1a", 0, 0, 0], ["Rb", "1d", "1/3", "2/3", 0.5], ["Tc", "1f", "2/3", "1/3", 0.5], ["I", "6l", 0.412, 0.0761, 0.715]]}}, "values": {"formation_energy_eV_per_atom": -0.826, "energy_above_hull_meV_per_atom": 140, "cohesive_energy_eV_per_atom": 2.71, "band_gap_eV": 1.48, "gap_is_direct": true, "least_direct_gap_eV": 1.48, "density_g_per_cm3": 3.95, "volume_Å3_per_atom": 50.35, "magnetic_order": "antiferromagnetic", "kind_of_order_is_decided_in_this_method": true, "net_moment_μB_per_formula_unit": 0.0, "formation_energy_with_spin_orbit_eV_per_atom": -0.815, "band_gap_with_spin_orbit_eV": 1.27, "dimensions_of_bonding": 3, "is_polar": false, "nearest_neighbours_Å": {"Tc–I": 2.74, "Rb–I": 3.59, "Cs–I": 3.79}, "neighbours": {"Cs": "6 I at 3.79 Å [CsI₆ octahedron, angles 73 to 97°]", "Rb": "6 I at 3.59 Å", "Tc": "6 I at 2.74 Å [TcI₆ octahedron]", "I": "1 Tc at 2.74 Å, 1 Rb at 3.59 Å and 1 Cs at 3.79 Å"}, "lowest_mixture_of_other_formulas": [{"formula": "Cs2TcI6", "space_group": "Fm-3m", "share_of_atoms": 0.5, "formation_energy_eV_per_atom": -1.001, "structure_is_from": "the Materials Project"}, {"formula": "Rb2TcI6", "space_group": "Fm-3m", "share_of_atoms": 0.5, "formation_energy_eV_per_atom": -0.931, "structure_is_from": "the Materials Project"}], "energy_above_that_mixture_meV_per_atom": 140}, "notes_on_the_results": {"notes": ["DFT reaches this structure both by itself and after a learned potential has taken the relaxation's first steps. No distortion of lower symmetry was looked for, except any that an order of spins or orbitals brings, so the crystal may be unstable against one.", "Its band edges weren't searched for again with spin–orbit coupling, so its gap with that may be too wide."], "on_the_method": {"known_error": "On compounds with a large volume per atom in our tests, it missed measured formation enthalpies by 0.06 eV per atom and volumes by 1.7% on average. Its competing phases and elements may have used any of our builds. Put on one zero, their energies agreed within 0.13 meV per atom in nine of ten, but about one magnetic run in fifty ended in another state."}}, "run_times": {"relaxation_and_ground_state": ["The learned potential PET-MAD, first guess at the structure, which DFT may not use (9 atoms): 11 s on 4 vCPUs (Intel Xeon).", "Our DFT code, r²SCAN+rVV10 single point, 6 runs: from 6 s (9 atoms, 3×3×3 k-mesh, light settings) to 12 s (18 atoms, 12 k-points, spin-polarised, light settings) on 4 vCPUs (AMD EPYC), summing to 53 s.", "Our DFT code, r²SCAN+rVV10 single point, 2 runs (18 atoms, 12 k-points, spin-polarised, light settings): 9 to 16 s each on 16 vCPUs (Intel Xeon).", "Our DFT code, r²SCAN+rVV10 relaxation, 6 runs (spin-polarised): from 11 s (9 atoms, 24 k-points, 2 steps) to 49 s (18 atoms, 48 k-points, 2 steps) on 16 vCPUs (Intel Xeon), summing to 2.2 min.", "Our DFT code, r²SCAN+rVV10 relaxation (9 atoms, 12 k-points, spin-polarised, 5 steps): 14 s on 4 vCPUs (AMD EPYC).", "Our DFT code, r²SCAN+rVV10 single point with band energies, 3 runs (18 atoms, spin-polarised): from 30 s (12 k-points, bands at 11 k-points) to 3.9 min (48 k-points, bands at 60 k-points) on 16 vCPUs (Intel Xeon), summing to 6.0 min.", "Our DFT code, r²SCAN+rVV10+SOC single point with band energies (18 atoms, 12 k-points, bands at 11 k-points): 66 s on 16 vCPUs (Intel Xeon).", "Together these used 2.7 vCPU-hours."]}}